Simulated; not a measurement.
{"formula": "NbCl4", "space_group": "C2/m", "property": "Seebeck coefficient against doping and temperature", "of": {"carriers": "electrons"}, "method": {"name": "Boltzmann equation at a constant relaxation time, on HSE06's bands with spin–orbit coupling, as our own script fitted them to its levels and r²SCAN's", "program": "The DFT code and BoltzTraP2 26.3.1", "known_error": "In our only tests with gaps over 1 eV in r²SCAN, on three oxides and TiCoSb, whose gaps reach 2.2 eV, it fell short of all 14 measured coefficients, typically by a third."}, "notes": ["BoltzTraP2 interpolated the bands from 109 k-points that symmetry leaves distinct, and misses further points near the edges by about 1 meV.", "Each mass is that of one parabolic band with as many electrons and the same conductivity or Seebeck coefficient.", "The values without an axis are for grains of all orientations side by side. In so low a symmetry the axes are the conductivity's principal ones, which are found anew at each doping and temperature.", "While one sign of carrier conducts, the coefficient depends on how the relaxation time changes with energy, and not on its length. The second set of values has scattering in proportion to the density of states, which in doped crystals missed measurements by more, nearly always falling short, and sometimes had the wrong sign.", "The highest power factor is sought among the dopings of 10¹⁷ to 10²¹ per cm³ that give the coefficient the carriers' own sign, and leave the Fermi level within 0.5 eV of the gap.", "Doping only moves the Fermi level in the static crystal's bands, which is crude at 10²¹ per cm³. Phonon drag and polarons are left out, and whether the crystal can be so doped or so heated isn't calculated.", "The remaining notes are on the crystal's structure and ground state.", "The gap of a halide in r²SCAN+rVV10 is typically 25 to 35% too narrow, by our tests."], "values": {"net_doping_per_cm3": [1e+18, 1e+19, 1e+20, 1e+21], "seebeck_coefficient_microvolt_per_K": {"300 K": [-629, -431, -240, -82], "600 K": [-712, -514, -317, -128], "900 K": [-746, -548, -350, -152]}, "seebeck_coefficient_with_scattering_by_density_of_states_microvolt_per_K": {"300 K": [-566, -368, -180, -40], "600 K": [-657, -459, -264, -87], "900 K": [-708, -510, -312, -125]}, "seebeck_coefficient_by_axis_microvolt_per_K": {"best conducting": {"300 K": [-632, -434, -243, -86], "600 K": [-716, -517, -320, -130], "900 K": [-747, -549, -351, -152]}, "second": {"300 K": [-623, -425, -233, -75], "600 K": [-701, -503, -306, -116], "900 K": [-736, -537, -339, -141]}, "third": {"300 K": [-635, -437, -243, -88], "600 K": [-725, -527, -330, -149], "900 K": [-763, -565, -367, -172]}}, "conductivity_over_relaxation_time_1e18_per_ohm_m_s": {"300 K": [0.011, 0.11, 1.0, 8.5], "600 K": [0.0082, 0.082, 0.81, 6.8], "900 K": [0.0063, 0.063, 0.62, 5.4]}, "conductivity_over_relaxation_time_by_axis_1e18_per_ohm_m_s": {"best conducting": {"300 K": [0.016, 0.16, 1.5, 13], "600 K": [0.013, 0.13, 1.2, 11], "900 K": [0.0099, 0.098, 0.97, 8.4]}, "second": {"300 K": [0.011, 0.11, 1.1, 8.4], "600 K": [0.0083, 0.083, 0.81, 6.4], "900 K": [0.0061, 0.06, 0.59, 4.9]}, "third": {"300 K": [0.0045, 0.045, 0.44, 3.5], "600 K": [0.0037, 0.037, 0.37, 3.2], "900 K": [0.0031, 0.031, 0.31, 2.7]}}, "fermi_level_above_the_conduction_band_bottom_eV": {"300 K": [-0.13, -0.06, 0.0, 0.1], "600 K": [-0.31, -0.19, -0.07, 0.08], "900 K": [-0.52, -0.34, -0.16, 0.04]}, "conductivity_mass_in_electron_masses": {"300 K": [2.7, 2.7, 2.7, 3.3], "600 K": [3.4, 3.4, 3.5, 4.2], "900 K": [4.4, 4.5, 4.5, 5.3]}, "seebeck_mass_in_electron_masses": {"300 K": [2.9, 2.9, 2.9, 2.9], "600 K": [2.7, 2.7, 2.7, 2.5], "900 K": [2.4, 2.4, 2.3, 2.1]}, "highest_power_factor_over_relaxation_time_1e10_W_per_m_K2_s": {"300 K": 7.4, "600 K": 13, "900 K": 13}, "doping_at_that_power_factor_per_cm3": {"300 K": 4e+20, "600 K": 5e+20, "900 K": 6e+20}, "seebeck_coefficient_at_that_power_factor_microvolt_per_K": {"300 K": -146, "600 K": -180, "900 K": -192}, "gap_of_these_bands_eV": 2.02}, "structure": {"cell": {"a": 11.724, "b": 6.801, "c": 8.185, "beta": 131.88}, "sites": [["Nb", "4g", 0, 0.2194, 0], ["Cl", "4i", 0.2175, 0, 0.1807], ["Cl", "4i", 0.3099, 0, 0.8416], ["Cl", "8j", 0.0308, 0.2448, 0.3087]], "relaxed_in": "r²SCAN+rVV10", "starting_structure": "a measured one from the Crystallography Open Database"}, "ground_state": {"method": "r²SCAN+rVV10", "program": "dft", "energy_above_hull_meV_per_atom": 0, "magnetic_order": "none"}, "notes_on_the_results": {"notes": ["The bands are r²SCAN's, corrected by a fit to HSE06's own levels at 41 k-points. Near the edges the fit misses a point that is left out of it by about 2 meV, on average.", "The bands have a gap of 2.02 eV, against a gap of 1.23 eV in r²SCAN with spin–orbit coupling.", "Within 0.3 eV of their bottom, the conduction bands have minima at Γ (one valley)."]}, "run_times": {"this_property": ["r²SCAN single point, 2 runs (10 atoms): 8 s (45 k-points) and 16 s (180 k-points) on 4 vCPUs (AMD EPYC).", "r²SCAN single point with band energies, 2 runs (10 atoms, 45 k-points): 10 s (bands at 20 k-points) and 15 s (bands at 69 k-points) on 4 vCPUs (AMD EPYC).", "r²SCAN+SOC single point with band energies, 4 runs (10 atoms, 45 k-points): from 8 s (bands at 12 k-points) to 21 s (bands at 82 k-points) on 16 vCPUs, summing to 52 s.", "Gaussian-process model of a hybrid's correction to the bands, 3 runs: 1 s each on 4 vCPUs (AMD EPYC), summing to 3 s.", "HSE06+SOC single point with band energies, 2 runs (10 atoms, 3×3×3 k-mesh, light settings): 55 s (bands at 18 k-points) and 62 s (bands at 13 k-points) on 16 vCPUs (AMD EPYC).", "BoltzTraP2, band interpolation and Boltzmann transport (10 atoms, 6 bands, 109 irreducible k-points): 4 s on 4 vCPUs (AMD EPYC).", "BoltzTraP2, band interpolation and search for valleys (10 atoms, 6 bands, 109 irreducible k-points): 2 s on 4 vCPUs (AMD EPYC).", "Together these used 49 vCPU-minutes."]}}